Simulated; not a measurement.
{"formula": "NaBa4Pu3O12", "space_group": "C2/m", "property": "relaxed structure and formation energy", "method": {"name": "r²SCAN+U (U = 1 eV on Pu)", "program": "dft", "known_error": "On 18 oxides and halides of Np and Pu in our tests, each left out of the fit of its elements' energies, it missed measured formation enthalpies by 0.04 eV per atom on average, but, partly against estimated enthalpies, it put some halides 0.05 to 0.27 too low."}, "notes": ["A learned potential took the relaxation's first steps, and DFT finished it. No distortion of lower symmetry was looked for, except any that an order of spins or orbitals brings, so the crystal may be unstable against one.", "The values with spin–orbit coupling rest on a further run, with no atom moved and the spins started along c. All the others leave it out.", "The hull is built from a list of measured and predicted phases of these elements, in the same method. Most of those were relaxed by a learned potential and then loosely by DFT, which in a few left the potential's cell as it was.", "The energies of the metals with a U, and of O₂, F₂ and Cl₂, each have a shift that is fitted to measured formation enthalpies.", "The density takes Pu's mass number as 244.", "A label such as Ba1 counts that element's sites, in the structure's order.", "The formation energy is relative to bcc Na, bcc Ba, Pu's fitted energy and O₂'s fitted energy.", "The moments on plutonium are the spins alone, without the orbital moment, which opposes the spin and is usually as large or larger. The real moments on plutonium, and their order, may be quite different, or they may vanish.", "Plutonium has no stable isotope, so this crystal is radioactive.", "The formation energy isn't corrected for spin–orbit coupling.", "In our tests on NpO₂ and PuO₂, the gap in r²SCAN+U was 0.9 to 1.4 eV too narrow (against the measured gaps in McCleskey et al., J. Appl. Phys. 113, 013515, 2013).", "r²SCAN+U can choose the wrong magnetic order, or give one to a crystal that really has none."], "caution": "Some of these results are doubtful; see the notes after them.", "structure": {"cell": {"a": 8.677, "b": 12.351, "c": 7.516, "beta": 125.08}, "sites": [["Na", "2a", 0, 0, 0], ["Ba", "2c", 0, 0, 0.5], ["Ba", "2d", 0, 0.5, 0.5], ["Ba", "4e", 0.25, 0.25, 0], ["Pu", "2b", 0, 0.5, 0], ["Pu", "4f", 0.25, 0.25, 0.5], ["O", "4h", 0, 0.2165, 0.5], ["O", "4i", 0.244, 0, 0.9401], ["O", "8j", 0.0826, 0.373, 0.2455], ["O", "8j", 0.1666, 0.1379, 0.2712]], "relaxed_in": "r²SCAN+U (U = 1 eV on Pu)", "before_relaxation": {"source": "a calculated one from the Alexandria database", "space_group": "Im-3m", "cell": {"a": 8.751}, "sites": [["Na", "2a", 0, 0, 0], ["Ba", "8c", 0.25, 0.25, 0.25], ["Pu", "6b", 0, 0.5, 0.5], ["O", "12d", 0.25, 0, 0.5], ["O", "12e", 0.2706, 0, 0]]}}, "values": {"formation_energy_eV_per_atom": -3.105, "energy_above_hull_meV_per_atom": 0, "band_gap_eV": 1.47, "gap_is_direct": false, "least_direct_gap_eV": 1.56, "density_g_per_cm3": 7.54, "volume_Å3_per_atom": 16.48, "magnetic_order": "ferrimagnetic", "kind_of_order_is_decided_in_this_method": false, "net_moment_μB_per_formula_unit": 3.0, "band_gap_with_spin_orbit_eV": 1.56, "dimensions_of_bonding": 3, "is_polar": false, "nearest_neighbours_Å": {"Pu–O": 1.99, "Na–O": 2.4, "Ba–O": 2.67}, "neighbours": {"Na": "6 O at 2.40 Å [NaO₆ octahedron]", "Ba1": "12 O (4 at 2.67 to 2.72 and 8 at 3.29 to 3.36 Å) [distorted BaO₁₂ cuboctahedron]", "Ba2": "12 O (8 at 2.87 to 2.92 and 4 at 3.45 to 3.50 Å) [distorted BaO₁₂ cuboctahedron]", "Ba3": "12 O at 2.81 to 3.30 Å", "Pu1 and Pu2": "6 O at 1.99 to 2.21 Å [PuO₆ octahedron, uneven bonds]", "O1": "2 Pu at 2.21 Å (158° apart) and 3 Ba (1 at 2.67 and 2 at 3.10 Å)", "O2": "1 Pu at 2.00 Å, 1 Na at 2.40 Å and 4 Ba (1 at 2.72, 2 at 3.12 and 1 at 3.45 Å)", "O3": "2 Pu at 2.20 and 2.21 Å (162° apart) and 4 Ba (2 at 2.81 to 2.87 and 2 at 3.30 to 3.36 Å)", "O4": "1 Pu at 1.99 Å, 1 Na at 2.40 Å and 4 Ba at 2.88 to 3.29 Å"}, "shortest_distances_of_other_pairs_Å": {"Na–Ba": 3.76, "Ba–Pu": 3.76}, "lowest_mixture_of_other_formulas": [{"formula": "BaPuO3", "space_group": "Pnma", "share_of_atoms": 0.5, "formation_energy_eV_per_atom": -3.381, "structure_is_from": "the Materials Project"}, {"formula": "NaBa2PuO6", "space_group": "P2_1/c", "share_of_atoms": 0.5, "formation_energy_eV_per_atom": -2.785, "structure_is_from": "Alexandria"}], "energy_above_that_mixture_meV_per_atom": -22}, "notes_on_the_results": {"notes": ["The crystal's relaxation moved far from the starting structure.", "The crystal's relaxation began in space group Im-3m with 20 atoms in the primitive cell, and didn't keep that symmetry.", "Through its 6 O, Na shares faces with 8 Ba, and corners with 6 Pu. Through its 12 O, each Ba shares faces with 2 Na, 6 Ba and 6 Pu, and corners with 12 Ba. Through its 6 O, each Pu shares faces with 8 Ba, and corners with 2 Na and 4 Pu (Pu–O–Pu 158 to 162°).", "Another structure of this formula, one from Alexandria in space group Im-3m, lies 16 meV per atom above the crystal.", "The magnetic order is undecided, since most of the net moment is that of Pu spins, alone or in chains or layers, on which the other spins' couplings largely cancel, and no order was obtained that differs only in that these alternate.", "The pattern of the opposed spins is in doubt, since the order that was lowest in rougher runs seems to lack a change of structure by which the ground state gained.", "Occupations of the f shells' natural orbitals, out of 1 for each spin, with U = 1 eV on Pu: Pu2, majority 0.99 × 2, 0.98, 0.50, 0.26, 0.23, 0.10 and minority 0.28, 0.17, 0.16, 0.09, 0.07, 0.05, 0.00; Pu1, majority 0.99 × 2, 0.98, 0.49, 0.25, 0.23, 0.09 and minority 0.28, 0.17, 0.16, 0.10, 0.07, 0.06, 0.00. These 5f orbitals are found without spin–orbit coupling, which would mix them, so the real states are combinations of them.", "The electrons with a U may settle in several states, and this is the lowest that a search found in this cell. The orbitals with a U have less symmetry than the starting structure, and the atoms were free to follow. An order of f orbitals can distort a crystal far more here than it really does.", "The band gap is indirect, from Γ to the zone-boundary point k = (0, 1, 0.5). Both edges of the gap belong to the majority spin. The least direct gap within one spin lies at Γ. Here k is in the reciprocal axes of the conventional cell."]}, "run_times": {"relaxation_and_ground_state": ["The learned potential PET-OMat, first guess at the structure, which DFT may not use (20 atoms): 7 s on 4 vCPUs (AMD EPYC).", "r²SCAN+U single point, 21 runs: from 23 s to 4.2 min (both of those: 20 atoms, 3×3×3 k-mesh, spin-polarised) on 4 vCPUs (Intel Xeon), summing to 39 min.", "r²SCAN+U single point, 17 runs (spin-polarised): from 22 s (20 atoms, 40 k-points, light settings) to 2.6 min (20 atoms, 108 k-points) on 16 vCPUs, summing to 22 min.", "r²SCAN+U search for the lowest filling of the orbitals, 4 runs (20 atoms, spin-polarised, light settings): from 1.8 min to 11 min (both of those: 8 k-points) on 4 vCPUs (Intel Xeon), summing to 27 min.", "r²SCAN+U relaxation (20 atoms, 3×3×3 k-mesh, spin-polarised, 6 steps): 3.4 min on 4 vCPUs (Intel Xeon).", "r²SCAN+U relaxation, 8 runs (spin-polarised): from 52 s (20 atoms, 3×3×3 k-mesh, 6 steps) to 18 min (20 atoms, 108 k-points, 15 steps) on 16 vCPUs (Intel Xeon), summing to 41 min.", "r²SCAN+U single point with band energies, 4 runs (20 atoms, spin-polarised): from 41 s (3×3×3 k-mesh, bands at 16 k-points) to 3.1 min (108 k-points, bands at 86 k-points) on 16 vCPUs (Intel Xeon), summing to 7.2 min.", "r²SCAN+U+SOC single point with band energies (20 atoms, 3×3×3 k-mesh, bands at 16 k-points): 5.3 min on 16 vCPUs (Intel Xeon).", "Together these used 25 vCPU-hours."]}}